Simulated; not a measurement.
{"formula": "KNiIrCl6", "space_group": "P312", "property": "band gap", "method": {"name": "HSE06, without phonons or spin–orbit coupling, but for the values that name the coupling", "program": "dft", "known_error": "In our tests on 44 magnetic insulators of 3d metals, HSE06 missed the measured gap, mostly an edge of absorption, by 0.7 eV on average, and was usually too wide."}, "notes": ["The least direct gap is taken within one spin.", "Excitations within a partly filled d shell can absorb light far below this gap.", "That is with the moments along c, and is only an estimate, since a magnet's band edges may be other states in the two methods.", "The remaining notes are on the crystal's structure and ground state.", "r²SCAN+U+rVV10 can choose the wrong magnetic order, or give one to a crystal that really has none."], "caution": "The crystal's structure or ground state is in some doubt; see the notes after the results.", "structure": {"cell": {"a": 6.141, "c": 6.929}, "sites": [["K", "1a", 0, 0, 0], ["Ni", "1d", "1/3", "2/3", 0.5], ["Ir", "1f", "2/3", "1/3", 0.5], ["Cl", "6l", 0.3639, 0.0071, 0.3077]], "relaxed_in": "r²SCAN+U+rVV10 (U = 2.4 eV on Ni)", "starting_structure": "a calculated one from the Alexandria database"}, "values": {"band_gap_eV": 3.58, "gap_type": "between opposite spins", "valence_top_at": "M", "conduction_bottom_at": "L", "least_direct_gap_eV": 3.67, "least_direct_gap_at": "M", "band_gap_with_spin_orbit_eV": 3.4, "sizes_of_the_largest_moments_within_atomic_spheres_μB": {"Ni": 1.69}}, "ground_state": {"method": "r²SCAN+U+rVV10", "program": "dft", "energy_above_hull_meV_per_atom": 22, "band_gap_eV": 2.34, "band_gap_with_spin_orbit_eV": 2.16, "magnetic_order": "ferromagnetic", "kind_of_order_is_decided_in_this_method": false}, "notes_on_the_results": {"notes": ["The valence top is in the majority spin, and the conduction bottom in the other.", "The gap with spin–orbit coupling is HSE06's, less the 0.18 eV that the coupling takes from the gap in r²SCAN+U+rVV10 on this structure.", "The remaining notes are on the crystal's structure and ground state.", "The magnetic order is undecided, since the lowest states are too close to rank with confidence.", "The gap depends on the order: in r²SCAN+U+rVV10 and on the same k-points, another state, with opposed spins and no net moment, has a gap that is 0.05 eV wider."]}, "run_times": {"this_property": ["HSE06 single point with band energies (9 atoms, 48 k-points, bands at 2 k-points, spin-polarised): 75 s on 16 vCPUs (Intel Xeon)."]}}